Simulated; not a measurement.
{"formula": "Li2ZrTeO6", "space_group": "R3", "property": "spin–orbit splittings at the band edges", "method": {"name": "r²SCAN with spin–orbit coupling", "program": "dft", "known_error": "In our tests on 11 semiconductors with no atom heavier than tellurium, r²SCAN's split-off energies were typically 5% under the measured ones (in Carrier and Wei, arXiv:cond-mat/0403409), while its gaps are usually too narrow, and its spin splittings have had only one test against measurement (Sakano et al., arXiv:1205.3005)."}, "notes": ["The bands, and so the gap, were made self-consistent with spin–orbit coupling, with no atom moved.", "Coordinates of k are in the reciprocal axes of the conventional cell.", "The remaining notes are on the crystal's structure and ground state.", "The gap in r²SCAN is typically 20 to 30% too narrow, by our tests."], "caution": "The crystal's structure or ground state is in some doubt; see the notes after the results.", "values": {"r²SCAN_gap_without_the_coupling_eV": 3.74, "r²SCAN_gap_with_the_coupling_eV": 3.75, "valence_top_at": "near k = (0.43, −0.06, 0.46)", "conduction_bottom_at": "zone-boundary point k = (0, 0.5, 1)", "valence_spin_splitting_meV": 2, "valence_spin_splitting_coefficient_α_eV_Å": "under 0.05", "conduction_spin_splitting_meV": 0, "conduction_spin_splitting_coefficient_α_eV_Å": "under 0.05"}, "measured": ["Measured: band gap 4.06 eV."], "structure": {"cell": {"a": 5.167, "c": 13.898}, "sites": [["Li", "3a", 0, 0, 0], ["Li", "3a", 0, 0, 0.5111], ["Zr", "3a", 0, 0, 0.7254], ["Te", "3a", 0, 0, 0.2211], ["O", "9b", 0.0359, 0.7083, 0.2951], ["O", "9b", 0.048, 0.3608, 0.8025]], "relaxed_in": "r²SCAN", "starting_structure": "a measured one from the Crystallography Open Database"}, "ground_state": {"method": "r²SCAN", "program": "dft", "energy_above_hull_meV_per_atom": 0, "magnetic_order": "none"}, "notes_on_the_results": {"notes": ["Without the coupling, the valence edge at the zone-boundary point k = (0.5, 0, 0.5) has three levels within 238 meV. With it, the second pair of levels there lies 195 meV lower than the first, and the third 241 meV lower. The closest fit to one threefold level has a split-off energy of 25 meV. That doesn't count as a value, since unrelated levels can fit so small an energy by chance.", "Without the coupling, the conduction edge isn't a threefold level that lies clear of the other bands, so it gets no split-off energy.", "Spins at the valence edge: the band's two branches lie 2.3 meV apart. The edge lies 0.162 Å⁻¹ from the zone-boundary point k = (0.5, 0, 0.5), where time reversal makes them meet, and 1.4 meV higher than the band there. Near that point they have no splitting that is linear in k, or one with a coefficient under 0.05 eV Å. The fit gives about 0.035, which is too small to be resolved here.", "Spins at the conduction edge: the band's two branches lie within 1 meV of each other. Near the zone-boundary point k = (0, 0.5, 1) they have no splitting that is linear in k, or one with a coefficient under 0.05 eV Å. The fit gives about 0.021, which is too small to be resolved here.", "The remaining notes are on the crystal's structure and ground state.", "The crystal's relaxation moved far from the starting structure."]}, "run_times": {"this_property": ["r²SCAN+SOC single point with band energies (10 atoms, 98 k-points, with a search for the band edges over many further k-points): 13 s on 16 vCPUs (AMD EPYC)."]}}